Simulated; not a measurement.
{"formula": "Sc3Ag2", "space_group": "I4/mmm", "property": "optical response and colour of a metal", "method": {"name": "r²SCAN", "program": "dft", "known_error": "In our tests on 21 metals, its reflectance near 633 nm missed the measured one by 4 percentage points in the median, but by 19 to 28 in copper, TiN and AuAl₂, and in an earlier test by 38 in VN."}, "notes": ["The spectrum is that of independent particles, without local fields or spin–orbit coupling. The free electrons' damping isn't calculated, but taken as 0.1 eV. The transitions between bands are smeared by 0.1 eV, and their lifetimes, which would smooth peaks and dips, are left out.", "A reflectance is a flat surface's at normal incidence, and the colour is that of its mirror reflection in daylight. They and ε are means over polarisations. The film is free-standing and has that mean ε, and the sunlight is AM1.5G. The sphere is far smaller than the wavelength, and a value for a range is a mean over photon energy.", "r²SCAN puts the filled d bands of Ag too high, so any transitions from them begin too low, in a true metal by some tenths of an eV. These are the figures of the magnetic order that is given, and can change much with that order. The plasma energy and colour can be far off if the moments are false.", "The lowest plasmon is taken as the first energy at which ε₁ rises through zero with an ε₂ under 2, or under 5 if that zero is sharp. The strongest peak of energy loss can lie far higher. Over 8 eV ε₁ often grazes zero, so the plasmon can be many eV wide, and another zero could have counted. Its energy hasn't been tested against measurement.", "The remaining notes are on the crystal's structure and ground state.", "r²SCAN can give a metal moments that are too large, or that the real one lacks, and can choose the wrong order."], "values": {"unscreened_plasma_energy_of_free_electrons_eV": 3.4, "least_unscreened_plasma_energy_over_polarisations_eV": 1.57, "polarisation_of_plasmon_and_onset": "across c", "lowest_plasmon_eV": 11.39, "interband_onset_eV": null, "reflectance_percent": {"450 nm": 40, "550 nm": 48, "633 nm": 50, "650 nm": 49}, "permittivity_at_633_nm": {"ε1": -1.6, "ε2": 13}, "interband_ε2": {"0.5 eV": 82, "0.75 eV": 36, "1 eV": 26, "1.25 eV": 15, "1.5 eV": 14, "2 eV": 13, "3 eV": 7.6, "5 eV": 5.5}, "plasmonic_quality_−ε1/ε2_at_633_nm": 0.13, "colour_CIELAB": {"L*": 75, "a*": -1, "b*": 7, "C*": 7}, "sunlight_absorbed_by_an_opaque_piece_percent": 43, "daylight_through_a_10_nm_film_percent": 37, "width_of_hyperbolic_range_eV": 0.0, "absorption_of_a_small_sphere_in_water_um2_per_um3": {"400 to 700 nm": 26, "700 to 1350 nm": 8.6}, "mean_interband_ε2_from_800_to_2500_nm": 29}, "structure": {"cell": {"a": 3.388, "c": 18.264}, "sites": [["Sc", "2a", 0, 0, 0], ["Sc", "4e", 0, 0, 0.1898], ["Ag", "4e", 0, 0, 0.4032]], "relaxed_in": "r²SCAN", "starting_structure": "a calculated one from the Alexandria database"}, "ground_state": {"method": "r²SCAN", "program": "dft", "energy_above_hull_meV_per_atom": 19, "magnetic_order": "antiferromagnetic"}, "notes_on_the_results": {"notes": ["The free electrons' plasma energy is 3.40 eV (4.0 across c and 1.6 along c). The plasmon is given for light polarised across c, where the crystal conducts best. That polarisation's ε₁ first rises through zero at 1.86 eV, but with an ε₂ of 12 that is too damped to count as a plasmon. The lowest zero that is sharp, or has little loss, is the plasmon at 11.39 eV.", "Up to 8 eV, the mean ε₂ of the transitions between bands has a local peak of 8.0 at 6.5 eV. For light polarised across c, the ε₂ of the transitions between bands is already over 1 at 0.3 eV, the lowest energy that is looked at, so no onset is given. A clear window, in which it stays under 1 just above the plasmon, is looked for only where the plasmon lies under 5 eV.", "At 633 nm, depending on the polarisation, it reflects 49% across c and 53% along c, a contrast of 4 points.", "Between 0.5 and 5 eV, a small sphere of it in water absorbs with its most prominent peak at 4.08 eV, where its cross-section for each volume is 66 μm² per μm³ and ε is −0.84 + 4.4i for the polarisation that absorbs most. The sphere's plasmon needs ε₁ near −3.5 and a small ε₂.", "From 6.16 eV to 6.61 eV, ε₁ is negative for one polarisation and positive for another, and that is the widest of several such stretches. But to count as hyperbolic it has to be larger in size than ε₂ in both, and no such range is 0.05 eV wide. Within that stretch it comes nearest at 6.48 eV, where ε is −1.6 + 8.0i across c and 1.2 + 8.0i along c."]}, "run_times": {"this_property": ["r²SCAN single point with independent-particle optics (10 atoms, 512 k-points, 128-point k-mesh for the optics, 166 bands, k·p interpolation between the k-points, spin-polarised): 1.9 min on 16 vCPUs (Intel Xeon)."]}}